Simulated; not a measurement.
{"formula": "Mn2Ge", "space_group": "P6_3/mmc", "property": "surface energy and work function", "of": {"face": "(1 0 -1 0)", "terminations": ["half a plane of MnGe, with 2 Mn at 1.23 Å beneath it as cut", "half a plane of MnGe, with MnGe at 1.27 Å and 2 Mn at 2.54 Å beneath it as cut"]}, "method": {"name": "r²SCAN on a slab", "program": "dft", "known_error": "In our r²SCAN tests on four faces of Fe and Ni, work functions were 0.25 to 1.0 eV too low, and Fe's mean surface energy matched measurement; other magnets' are untested."}, "notes": ["The slab was started in the crystal's magnetic order, and no other was tried at the face.", "The surface stress is rough: in our test on one face of a metal, it went from 0.8 to 1.9 N/m with the mesh and the thickness.", "The moments are sizes, for each element's outermost atoms, however deep those lie. Each is within a sphere whose radius is about 0.4 of its atom's shortest bond, so a change in that bond at the face changes the value by that alone.", "The cut leaves half of one plane on each side, and a face that ends in a whole plane can have very different values.", "The cut breaks 34.9 Mn–Ge (2.49 to 2.90 Å) and 21.8 Mn–Mn (2.81 to 2.85 Å) bonds per nm², for the two new faces together.", "The slab's two sides differ, so its energy and stress are their means, and any pair of numbers is in the order of the terminations.", "The slab is bare and stoichiometric. A learned potential (PET-OMat) chose its cut and starting positions, from which r²SCAN relaxed it, with its middle held. A reconstruction may have been missed, and no other thickness was tried.", "The remaining notes are on the crystal's structure and ground state.", "A real form can lie above another if it is made at high pressure or temperature. DFT can also misrank two forms, as r²SCAN puts rutile above anatase, and hcp Co above bcc.", "A non-collinear magnetic order, of which none was calculated, may be lower.", "r²SCAN can give a metal moments that are too large, or that the real one lacks, and can choose the wrong order.", "r²SCAN's large moments on Mn made several metals' volumes over 5% too large in our tests."], "caution": "The crystal's structure or ground state is in some doubt; see the notes after the results.", "structure": {"cell": {"a": 4.325, "c": 5.344}, "sites": [["Mn", "2a", 0, 0, 0], ["Mn", "2c", "1/3", "2/3", 0.25], ["Ge", "2d", "1/3", "2/3", 0.75]], "relaxed_in": "r²SCAN", "starting_structure": "a calculated one from the Materials Project", "slab": {"atoms": 48, "thickness_A": 15.1, "surface_cell": {"a": 5.34, "b": 8.59, "gamma": 90.0}}}, "values": {"mean_surface_energy_J_per_m2": 1.21, "work_function_eV": [4.22, 4.27], "mean_tensile_surface_stress_averaged_over_directions_N_per_m": 1.5, "outer_atoms_move_out_from_slab_middle_A": [{"Mn": 0.09, "Ge": 0.01}, {"Mn": -0.1, "Ge": -0.13}], "moment_within_spheres_of_topmost_atoms_μB": [{"Mn": 4.1}, {"Mn": 4.01}], "their_moment_within_spheres_in_the_crystal_μB": [{"Mn": 3.31}, {"Mn": 3.31}]}, "ground_state": {"method": "r²SCAN", "program": "dft", "energy_above_hull_meV_per_atom": 29, "magnetic_order": "antiferromagnetic"}, "notes_on_the_results": {"notes": ["Another cut of this face gives 1.26 J/m², as the mean of its two sides.", "Another cut of this face gives 1.32 J/m², as the mean of its two sides.", "The remaining notes are on the crystal's structure and ground state.", "Another structure of this formula, one built by analogy with a form of Ni₂Ge, in space group Pnma, lies 15 meV per atom below the crystal.", "In its magnetic order, a distortion strains the crystal by up to 0.7% and shifts atoms by up to 0.04 Å, which is averaged out in the structure that is given."]}, "run_times": {"this_property": ["The learned potential PET-OMat, first guess at the structure, which DFT may not use (12 atoms): 9 s on 4 vCPUs (Intel Xeon).", "The learned potential PET-OMat, screening and relaxations of candidate slabs, 3 runs (at most 96 atoms): from 35 s (1 face) to 4.0 min (13 faces) on 16 vCPUs (Intel Xeon), summing to 5.8 min.", "r²SCAN relaxation in a fixed cell, 6 runs (spin-polarised, cell with vacuum): from 3.2 min (24 atoms, 45 k-points, 4 steps) to 28 min (48 atoms, 27 k-points, 7 steps) on 16 vCPUs (AMD EPYC), summing to 88 min.", "r²SCAN single point, 11 runs (spin-polarised): from 47 s (12 atoms, 1,408 k-points) to 25 min (48 atoms, 52 k-points, cell with vacuum) on 16 vCPUs, summing to 1.7 h.", "Together these used 52 vCPU-hours.", "These runs were for 6 cuts of its faces together."]}}